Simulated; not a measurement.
{"formula": "Hg2TeO3", "space_group": "Pma2", "property": "relaxed structure and formation energy", "method": {"name": "r²SCAN+rVV10", "program": "our DFT code", "known_error": "On crystals of molecules or chains in our tests, it missed measured formation enthalpies by 0.07 eV per atom and volumes by 3% on average. Its competing phases and elements may have used any of our builds. Put on one zero, their energies agreed within 0.13 meV per atom in nine of ten, but about one magnetic run in fifty ended in another state."}, "notes": ["The values with spin–orbit coupling rest on a further run, with no atom moved. All the others leave it out. In our tests on six compounds, our DFT code and VASP differed by 0.01 eV per atom on average in the coupling's effect on the formation energy.", "The hull is built from a list of measured and predicted phases of these elements, in the same method. Most of those were relaxed by a learned potential and then loosely by DFT, which in a few left the potential's cell as it was.", "A label such as O1 counts that element's sites, in the structure's order.", "The gap in r²SCAN+rVV10 is typically 20 to 30% too narrow, by our tests."], "caution": "Some of these results are doubtful; see the notes after them.", "structure": {"cell": {"a": 11.258, "b": 5.841, "c": 3.546}, "sites": [["Hg", "4d", 0.0605, 0.1849, 0], ["Te", "2c", 0.25, 0.5612, 0.4166], ["O", "2c", 0.25, 0.2491, 0.5208], ["O", "4d", 0.1244, 0.5339, 0.053]], "relaxed_in": "r²SCAN+rVV10", "before_relaxation": {"source": "a calculated one from the Materials Project", "space_group": "Pma2", "cell": {"a": 11.709, "b": 6.042, "c": 3.815}, "sites": [["Hg", "4d", 0.056, 0.1862, 0], ["Te", "2c", 0.25, 0.5326, 0.3876], ["O", "2c", 0.25, 0.2314, 0.4954], ["O", "4d", 0.1263, 0.52, 0.0503]]}}, "values": {"formation_energy_eV_per_atom": -0.695, "energy_above_hull_meV_per_atom": 46, "cohesive_energy_eV_per_atom": 2.78, "band_gap_eV": 2.24, "gap_is_direct": false, "least_direct_gap_eV": 2.65, "density_g_per_cm3": 8.21, "volume_Å3_per_atom": 19.43, "magnetic_order": "none", "formation_energy_with_spin_orbit_eV_per_atom": -0.682, "band_gap_with_spin_orbit_eV": 2.22, "least_direct_gap_with_spin_orbit_eV": 2.53, "dimensions_of_bonding": 1, "is_polar": true, "nearest_neighbours_Å": {"Te–O": 1.86, "Hg–O": 2.17}, "neighbours": {"Hg": "4 O (1 at 2.17 and 3 at 2.66 to 2.85 Å) and 1 Hg at 2.55 Å [HgO₄, all to one side, with angles of 65 to 124°]", "Te": "3 O (1 at 1.86 and 2 at 1.92 Å) [TeO₃ trigonal pyramid]", "O1": "1 Te at 1.86 Å and 4 Hg (2 at 2.75 and 2 at 2.85 Å)", "O2": "1 Te at 1.92 Å and 2 Hg at 2.17 and 2.66 Å"}, "lowest_mixture_of_other_formulas": [{"formula": "Hg2Te2O7", "space_group": "C2/c", "share_of_atoms": 0.611, "formation_energy_eV_per_atom": -0.9, "structure_is_from": "the Materials Project"}, {"formula": "Hg", "share_of_atoms": 0.222}, {"formula": "TeO2", "space_group": "P4_32_12", "share_of_atoms": 0.167, "formation_energy_eV_per_atom": -1.121, "structure_is_from": "the Materials Project"}], "energy_above_that_mixture_meV_per_atom": 41}, "measured": ["Measured: density 8.108 g/cm³ (magnolite, calculated from X-ray cell).", "Measured: density 8.12 g/cm³ (magnolite, X-ray).", "Measured: volume 19.69 Å³/atom (diffraction)."], "notes_on_the_results": {"notes": ["A learned potential took the relaxation's first steps, and DFT finished it. Its relaxation looked for no distortion of lower symmetry, except any that an order of spins or orbitals brings. A separate calculation of its harmonic phonons, in the same method, gave an imaginary mode. That may mean that the crystal would distort at 0 K. These values are for the structure as given.", "Through its 4 O, Hg shares edges with 2 Hg and 1 Te, and corners with 4 Hg (Hg–O–Hg 79 to 164°) and 2 Te. Through its 3 O, Te shares edges with 2 Hg, and corners with 4 Hg.", "The strongest bonds, judged by their lengths, form chains, and the shortest contact between those is Hg–O at 2.66 Å.", "The formation energy is relative to solid Hg, trigonal Te and O₂ molecules.", "The crystal lies 46 meV per atom above another structure of this formula, one built by analogy with a form of Hg₂SeO₃, in space group Ibam. That structure has a formation energy of −0.741 eV per atom and 20.0 Å³ per atom, and is listed with 24 atoms in its primitive cell. On its own mesh of k-points, that structure's gap is 2.1 eV in r²SCAN+rVV10.", "No moments survive from a start with parallel spins.", "The band gap is indirect, from the zone-boundary point k = (0, 0, 0.5) to the zone-boundary point k = (0, 0.5, 0). The least direct gap lies at a point near k = (0, 0.22, 0.5). Here k is in the reciprocal axes of the conventional cell."]}, "run_times": {"relaxation_and_ground_state": ["Our DFT code, r²SCAN+rVV10 single point, 2 runs (12 atoms): 12 s (24 k-points) and 22 s (32 k-points, spin-polarised) on 4 vCPUs (AMD EPYC).", "Our DFT code, r²SCAN+rVV10 relaxation (12 atoms, 32 k-points, 9 steps): 34 s on 4 vCPUs (AMD EPYC).", "Our DFT code, r²SCAN+rVV10 relaxation (12 atoms, 160 k-points, 2 steps): 10 s on 16 vCPUs (AMD EPYC).", "Our DFT code, r²SCAN+rVV10 single point with band energies (12 atoms, 48 k-points, bands at 84 k-points): 10 s on 16 vCPUs (AMD EPYC).", "Our DFT code, r²SCAN+rVV10 single point with band energies (12 atoms, 48 k-points, bands at 22 k-points): 23 s on 4 vCPUs (AMD EPYC).", "Our DFT code, r²SCAN+rVV10+SOC single point with band energies (12 atoms, 24 k-points, bands at 14 k-points): 18 s on 16 vCPUs (AMD EPYC).", "Together these used 16 vCPU-minutes."]}}